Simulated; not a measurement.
{"formula": "Sr2CrZrO6", "space_group": "I4/m", "property": "band gap", "method": {"name": "HSE06, without phonons or spin–orbit coupling", "program": "dft", "known_error": "In our tests on 44 magnetic insulators of 3d metals, HSE06 missed the measured gap, mostly an edge of absorption, by 0.7 eV on average, and was usually too wide."}, "notes": ["Whether the gap is direct is judged in the zone of the magnetic cell, which is twice as large as the crystal's primitive cell and folds its bands.", "HSE06 can hold up moments and open a false gap in a compound that is really a metal, as many with one d electron or a mixed valence are.", "The remaining notes are on the crystal's structure and ground state.", "r²SCAN+U can choose the wrong magnetic order, or give one to a crystal that really has none.", "With a U, an order of the d orbitals can distort a crystal far more than it really does."], "caution": "The crystal's structure or ground state is in some doubt; see the notes after the results.", "structure": {"cell": {"a": 5.556, "c": 8.095}, "sites": [["Sr", "4d", 0, 0.5, 0.25], ["Cr", "2a", 0, 0, 0], ["Zr", "2b", 0, 0, 0.5], ["O", "4e", 0, 0, 0.2442], ["O", "8h", 0.201, 0.2748, 0]], "relaxed_in": "r²SCAN+U (U = 1 eV on Cr)", "starting_structure": "a calculated one from the Materials Project"}, "values": {"band_gap_eV": 1.95, "gap_type": "direct", "least_direct_gap_eV": 1.95, "sizes_of_the_largest_moments_within_atomic_spheres_μB": {"Cr": 1.67}}, "ground_state": {"method": "r²SCAN+U", "program": "dft", "energy_above_hull_meV_per_atom": 25, "band_gap_eV": 0.45, "magnetic_order": "antiferromagnetic"}, "notes_on_the_results": {"notes": ["The remaining notes are on the crystal's structure and ground state.", "The crystal's relaxation began in space group I4/mmm with 10 atoms in the primitive cell, and didn't keep that symmetry.", "Against the structure on which the magnetic orders were first compared, the lowest one's relaxation strains the crystal by up to 1.6% and shifts atoms by up to 0.21 Å."]}, "run_times": {"this_property": ["HSE06 single point with band energies (20 atoms, 36 k-points, bands at 7 k-points, spin-polarised): 71 s on 16 vCPUs (AMD EPYC)."]}}